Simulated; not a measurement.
{"formula": "YZr2B6", "space_group": "P6/mmm", "property": "relaxed structure and formation energy", "method": {"name": "r²SCAN", "program": "dft", "known_error": "On alloys and other crystals with few anions or none in our tests, it missed measured formation enthalpies by 0.05 eV per atom and volumes by 1.5% on average. Its competing phases and elements may have used one too. Put on one zero, their energies agreed within 0.13 meV per atom in nine of ten, but about one magnetic run in fifty ended in another state."}, "notes": ["A learned potential took the relaxation's first steps, and DFT finished it. No distortion of lower symmetry was looked for, except any that an order of spins or orbitals brings, so the crystal may be unstable against one.", "The hull is built from a list of measured and predicted phases of these elements, in the same method. Most of those were relaxed by a learned potential and then loosely by DFT, which in a few left the potential's cell as it was.", "In our tests the cohesive energies of 22 transition metals missed by 0.4 eV per atom on average, and a compound carries its elements' errors in proportion.", "The states at the Fermi level are averaged over about 0.1 eV.", "The formation energy is relative to hcp Y (ferromagnetic in r²SCAN, unlike the real metal; the moments lower that metal by about 40 meV per Y atom), ω-Zr (lower in r²SCAN than its usual form) and α-rhombohedral B.", "Our list of phases has no other structure of this formula, so none was compared."], "values": {"formation_energy_eV_per_atom": -0.904, "energy_above_hull_meV_per_atom": 18, "cohesive_energy_eV_per_atom": 6.75, "band_gap_eV": 0.0, "states_at_fermi_level_per_eV_per_atom": 0.17, "unenhanced_sommerfeld_coefficient_mJ_per_K2_per_mol_of_atoms": 0.4, "density_g_per_cm3": 5.72, "volume_Å3_per_atom": 10.85, "magnetic_order": "none", "dimensions_of_bonding": 3, "is_polar": false, "nearest_neighbours_Å": {"B–B": 1.8, "Zr–B": 2.59, "Y–B": 2.62}, "neighbours": {"Y": "12 B at 2.62 Å, 6 Zr at 3.21 Å and 2 Y at 3.65 Å", "Zr": "12 B at 2.59 Å, 5 Zr (3 at 3.21 and 2 at 3.65 Å) and 3 Y at 3.21 Å", "B": "3 B (1 at 1.80 and 2 at 1.88 Å), 4 Zr at 2.59 Å and 2 Y at 2.62 Å"}, "lowest_mixture_of_other_formulas": [{"formula": "YZrB4", "space_group": "P6/mmm", "share_of_atoms": 0.667, "formation_energy_eV_per_atom": -0.852, "structure_is_from": "OQMD"}, {"formula": "ZrB2", "space_group": "P6/mmm", "share_of_atoms": 0.333, "formation_energy_eV_per_atom": -1.063, "structure_is_from": "the Materials Project"}], "energy_above_that_mixture_meV_per_atom": 18}, "structure": {"cell": {"a": 5.561, "c": 3.645}, "sites": [["Y", "1a", 0, 0, 0], ["Zr", "2c", "1/3", "2/3", 0], ["B", "6k", 0.3379, 0, 0.5]], "relaxed_in": "r²SCAN", "before_relaxation": {"source": "a calculated one from the Alexandria database", "space_group": "P6/mmm", "cell": {"a": 5.571, "c": 3.648}, "sites": [["Y", "1a", 0, 0, 0], ["Zr", "2c", "1/3", "2/3", 0], ["B", "6k", 0.3378, 0, 0.5]]}}, "notes_on_the_results": {"notes": ["The relaxed crystal is itself among the listed phases, one from Alexandria.", "No lower state came from starting with parallel spins."]}, "run_times": {"relaxation_and_ground_state": ["The learned potential PET-MAD, first guess at the structure, which DFT may not use (9 atoms): 12 s on 4 vCPUs (Intel Xeon).", "r²SCAN single point, 5 runs (9 atoms): from 6 s (490 k-points, light settings) to 12 s (1,134 k-points) on 4 vCPUs (AMD EPYC), summing to 42 s.", "r²SCAN relaxation (9 atoms, 490 k-points, 7 steps): 11 s on 4 vCPUs (AMD EPYC).", "r²SCAN relaxation (9 atoms, 1,134 k-points, 4 steps): 8 s on 16 vCPUs (AMD EPYC).", "r²SCAN single point with band energies (9 atoms, 539 k-points, bands at 190 k-points): 10 s on 4 vCPUs (AMD EPYC).", "Together these used 7.1 vCPU-minutes."]}}